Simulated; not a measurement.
{"formula": "SrMgPt", "space_group": "P4/nmm", "property": "relaxed structure and formation energy", "method": {"name": "r²SCAN", "program": "our DFT code", "known_error": "On alloys and other crystals with few anions or none in our tests, it missed measured formation enthalpies by 0.05 eV per atom and volumes by 1.5% on average. Its competing phases and elements may have used any of our builds. Put on one zero, their energies agreed within 0.13 meV per atom in nine of ten, but about one magnetic run in fifty ended in another state."}, "notes": ["A learned potential took the relaxation's first steps, and DFT finished it. No distortion of lower symmetry was looked for, except any that an order of spins or orbitals brings, so the crystal may be unstable against one.", "The values with spin–orbit coupling rest on a further run, with no atom moved. All the others leave it out. In our tests on six compounds, our DFT code and VASP differed by 0.01 eV per atom on average in the coupling's effect on the formation energy.", "The hull is built from a list of measured and predicted phases of these elements, in the same method. Most of those were relaxed by a learned potential and then loosely by DFT, which in a few left the potential's cell as it was.", "In our tests the cohesive energies of 22 transition metals missed by 0.4 eV per atom on average, and a compound carries its elements' errors in proportion.", "The states at the Fermi level are averaged over about 0.1 eV.", "The formation energy is relative to fcc Sr (ferromagnetic in r²SCAN, unlike the real metal; the moments lower that metal by about 8 meV per Sr atom), hcp Mg and fcc Pt."], "caution": "Some of these results are doubtful; see the notes after them.", "structure": {"origin_choice": 2, "cell": {"a": 4.367, "c": 7.719}, "sites": [["Sr", "2c", 0.25, 0.25, 0.348], ["Mg", "2a", 0.75, 0.25, 0], ["Pt", "2c", 0.25, 0.25, 0.7884]], "relaxed_in": "r²SCAN", "before_relaxation": {"source": "a calculated one from the Open Quantum Materials Database", "space_group": "P4/nmm", "origin_choice": 2, "cell": {"a": 4.383, "c": 7.708}, "sites": [["Sr", "2c", 0.25, 0.25, 0.3487], ["Mg", "2a", 0.75, 0.25, 0], ["Pt", "2c", 0.25, 0.25, 0.7867]]}}, "values": {"formation_energy_eV_per_atom": -0.798, "energy_above_hull_meV_per_atom": 0, "cohesive_energy_eV_per_atom": 3.86, "band_gap_eV": 0.0, "states_at_fermi_level_per_eV_per_atom": 0.31, "unenhanced_sommerfeld_coefficient_mJ_per_K2_per_mol_of_atoms": 0.74, "density_g_per_cm3": 6.93, "volume_Å3_per_atom": 24.53, "magnetic_order": "none", "formation_energy_with_spin_orbit_eV_per_atom": -0.764, "band_gap_with_spin_orbit_eV": 0.0, "states_at_fermi_level_with_spin_orbit_per_eV_per_atom": 0.32, "dimensions_of_bonding": 3, "is_polar": false, "nearest_neighbours_Å": {"Mg–Pt": 2.73, "Sr–Pt": 3.26}, "neighbours": {"Sr": "5 Pt (4 at 3.26 and 1 at 3.40 Å), 4 Mg at 3.46 Å and 4 Sr at 3.88 Å", "Mg": "4 Pt at 2.73 Å, 4 Mg at 3.09 Å and 4 Sr at 3.46 Å [distorted cuboctahedron]", "Pt": "4 Mg at 2.73 Å and 5 Sr (4 at 3.26 and 1 at 3.40 Å)"}, "lowest_mixture_of_other_formulas": [{"formula": "Sr2Mg4Pt3", "space_group": "P-62m", "share_of_atoms": 0.75, "formation_energy_eV_per_atom": -0.775, "structure_is_by_analogy": true}, {"formula": "Sr2Pt", "space_group": "Fm-3m", "share_of_atoms": 0.25, "formation_energy_eV_per_atom": -0.714, "structure_is_from": "Alexandria"}], "energy_above_that_mixture_meV_per_atom": -39}, "notes_on_the_results": {"notes": ["Another structure of this formula, one from the Materials Project in space group Pnma, lies 4 meV per atom above the crystal, which counts as a tie, and its volume is about 2% smaller.", "The relaxed crystal is itself among the listed phases, one from OQMD.", "No lower state came from starting with parallel spins."]}, "run_times": {"relaxation_and_ground_state": ["The learned potential PET-MAD, first guess at the structure, which DFT may not use (6 atoms): 11 s on 4 vCPUs (AMD EPYC).", "Our DFT code, r²SCAN single point, 5 runs (6 atoms): from 6 s (216 k-points, light settings) to 13 s (576 k-points) on 4 vCPUs (AMD EPYC), summing to 46 s.", "Our DFT code, r²SCAN relaxation (6 atoms, 294 k-points, 6 steps): 15 s on 4 vCPUs (AMD EPYC).", "Our DFT code, r²SCAN single point with band energies (6 atoms, 294 k-points, bands at 160 k-points): 13 s on 4 vCPUs (AMD EPYC).", "Our DFT code, r²SCAN single point with density of states (6 atoms, 128 k-points, 1,024-point k-mesh for the density of states): 13 s on 4 vCPUs (AMD EPYC).", "Our DFT code, r²SCAN+SOC single point with density of states (6 atoms, 128 k-points, 1,024-point k-mesh for the density of states): 13 s on 16 vCPUs (AMD EPYC).", "Together these used 10 vCPU-minutes."]}}